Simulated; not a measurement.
{"material": "In₀.₀₆₂₅Al₀.₉₃₇₅N/GaN on AlN(0001)", "family": "junctions of wurtzite nitrides and oxides", "design": {"substrate": "AlN", "face": "0001", "first": "In0.0625Al0.9375N", "second": "GaN"}, "junction": "In₀.₀₆₂₅Al₀.₉₃₇₅N/GaN on AlN(0001)", "substrate": "AlN", "face": "0001", "method": "VASP. Each layer is strained to the substrate's lattice and relaxed in r²SCAN+rVV10. Its band edges are HSE06's, plus the shift that spin–orbit coupling gives the valence edge in r²SCAN. A superlattice of the two, relaxed in r²SCAN, lines them up. An alloy's conduction edge is the centre of its lowest unfolded valley.", "check_against_measurements": {"summary": "Against ten measured wurtzite junctions, all with GaN or ZnO as one side, changes in the barrier for holes were worse than predicting none. That comes from ScAlN on GaN, which missed a second-hand value (Jin et al., 2020, as quoted by Lonergan et al., 2026) by 0.79 eV. Our DFT code gives the same barrier within 0.01, and the cause is unchecked. Scandium was left out of these rules after that was seen. The other nine missed by 0.07 on average, where their measured barriers average only 0.11 and none is over 0.25, so they miss the bar too. Of four barriers for electrons, two came out at about half the measured value, and one at over twice it. Larger barriers are unchecked, and the gaps weren't scored.", "properties": {"barrier for electrons": {"bar": "missed, with only four measured junctions against the six needed, which were 0.18 eV off on barriers that average 0.33", "least_change_taken_as_resolved": "0.35 eV"}, "barrier for holes": {"bar": "missed, with an error in a change of 0.25 eV, or 0.09 without one junction with scandium, where predicting no change has 0.17 and the bar is half of that", "least_change_taken_as_resolved": "0.35 eV"}}, "failed": {"barrier for holes, counting one junction with scandium, which was then left out of the family": "an error in a change of 0.25 eV, against a bar of 0.09 and 0.17 for predicting no change"}}, "limits": "The atoms are at rest and the interfaces abrupt. Each layer is taken as coherent and uniform, whether or not it could be grown so. This method's gaps are mostly too small, by up to about 0.3 eV in cubic III–V compounds, 0.5 in cubic II–VI ones and 0.9 in ZnO, so it can close a narrow gap that is really open. On this polar face the layers' polarisation gives them fields. The barriers are the steps at the interfaces, without those. An alloy's small cell can split its top valence bands without any strain, which lifts its valence edge. The small cell also mixes the valleys, so the conduction edge can lie 0.3 eV above the cell's lowest level, and is then uncertain by about 0.1. The line-up is the mean over two cuts of the alloy's cell, of which the first is shown.", "definition": "A barrier is the step in energy that a carrier meets in passing from the first layer into the second, as the mean of the superlattice's two interfaces. For electrons it is the second layer's conduction edge less the first's, and for holes the first layer's valence edge less the second's.", "barriers_eV": {"HSE06": {"electrons": -0.968, "holes": -0.695}, "HSE06 with spin–orbit coupling": {"electrons": -0.968, "holes": -0.681}}, "alignment_as_calculated": "of type I, with both carriers in the second layer", "fields_along_0001_in_the_superlattices_layers_MV_per_cm": [4.4, -4.0], "first_layer": {"material": "In0.0625Al0.9375N", "cell": "one special quasirandom structure of 32 atoms", "unstrained_a_by_Vegards_law_A": 3.129, "mean_strain_in_plane_percent": -0.86, "strain_along_growth_axis_percent": 0.61, "mean_tensile_stress_in_plane_GPa": -4.1, "mean_bond_lengths_A": {"Al–N": 1.887, "In–N": 2.075}, "band_gap_eV": {"HSE06": 4.989, "HSE06 with spin–orbit coupling": 4.974}, "HSE06_valleys_above_conduction_edge_eV": {"Γ": [0.0], "U": [0.98, 0.98, 0.98], "K": [1.11], "M": [1.83, 1.83, 1.83]}, "r2SCAN_splitting_of_top_two_valence_bands_by_strain_and_the_cells_low_symmetry_eV": 0.031, "structure_before_relaxing": {"cell_A": [[6.204, 0.0, 0.0], [-3.102, 5.373, 0.0], [0.0, 0.0, 10.086]], "symbols": ["In", "N", "Al", "N", "Al", "N", "Al", "N", "Al", "N", "Al", "N", "Al", "N", "Al", "N", "Al", "N", "Al", "N", "Al", "N", "Al", "N", "Al", "N", "Al", "N", "Al", "N", "Al", "N"], "positions_A": [[-0.0, 1.791, 1.261], [-0.0, 1.791, 3.152], [1.551, 0.895, 3.782], [1.551, 0.895, 0.63], [-0.0, 1.791, 6.304], [-0.0, 1.791, 8.195], [1.551, 0.895, 8.826], [1.551, 0.895, 5.674], [-1.551, 4.477, 1.261], [-1.551, 4.477, 3.152], [-0.0, 3.582, 3.782], [-0.0, 3.582, 0.63], [-1.551, 4.477, 6.304], [-1.551, 4.477, 8.195], [-0.0, 3.582, 8.826], [-0.0, 3.582, 5.674], [3.102, 1.791, 1.261], [3.102, 1.791, 3.152], [4.653, 0.895, 3.782], [4.653, 0.895, 0.63], [3.102, 1.791, 6.304], [3.102, 1.791, 8.195], [4.653, 0.895, 8.826], [4.653, 0.895, 5.674], [1.551, 4.477, 1.261], [1.551, 4.477, 3.152], [3.102, 3.582, 3.782], [3.102, 3.582, 0.63], [1.551, 4.477, 6.304], [1.551, 4.477, 8.195], [3.102, 3.582, 8.826], [3.102, 3.582, 5.674]]}, "structure_after_relaxing": {"cell_A": [[6.204, 0.0, 0.0], [-3.102, 5.373, 0.0], [0.0, 0.0, 10.095]], "symbols": ["In", "N", "Al", "N", "Al", "N", "Al", "N", "Al", "N", "Al", "N", "Al", "N", "Al", "N", "Al", "N", "Al", "N", "Al", "N", "Al", "N", "Al", "N", "Al", "N", "Al", "N", "Al", "N"], "positions_A": [[-0.0, 1.791, 1.289], [-0.0, 1.791, 3.398], [1.572, 0.883, 3.831], [1.671, 0.826, 0.558], [0.0, 1.791, 6.292], [-0.0, 1.791, 8.209], [1.566, 0.887, 8.778], [1.564, 0.888, 5.72], [-1.54, 4.483, 1.237], [-1.545, 4.481, 3.16], [0.0, 3.606, 3.831], [0.0, 3.721, 0.558], [-1.559, 4.473, 6.305], [-1.564, 4.47, 8.189], [0.0, 3.599, 8.778], [-0.0, 3.597, 5.72], [3.102, 1.779, 1.237], [3.102, 1.784, 3.16], [4.632, 0.883, 3.831], [4.533, 0.826, 0.558], [3.102, 1.801, 6.305], [3.102, 1.806, 8.189], [4.638, 0.887, 8.778], [4.64, 0.888, 5.72], [1.54, 4.483, 1.237], [1.545, 4.481, 3.16], [3.102, 3.582, 3.762], [3.102, 3.582, 0.648], [1.559, 4.473, 6.305], [1.564, 4.47, 8.189], [3.102, 3.582, 8.821], [3.102, 3.582, 5.666]]}}, "second_layer": {"material": "GaN", "cell": "four atoms", "unstrained_a_by_Vegards_law_A": 3.182, "mean_strain_in_plane_percent": -2.51, "strain_along_growth_axis_percent": 1.23, "mean_tensile_stress_in_plane_GPa": -12.4, "mean_bond_lengths_A": {"Ga–N": 1.922}, "band_gap_eV": {"HSE06": 3.326, "HSE06 with spin–orbit coupling": 3.325}, "HSE06_valleys_above_conduction_edge_eV": {"Γ": [0.0], "U": [1.97, 1.97, 1.97], "K": [2.61], "M": [3.36, 3.36, 3.36]}, "r2SCAN_splitting_of_top_two_valence_bands_eV": 0.005, "structure_before_relaxing": {"cell_A": [[3.102, 0.0, 0.0], [-1.551, 2.686, 0.0], [0.0, 0.0, 5.261]], "symbols": ["Ga", "N", "Ga", "N"], "positions_A": [[-0.0, 1.791, 1.315], [-0.0, 1.791, 3.288], [1.551, 0.895, 3.946], [1.551, 0.895, 0.658]]}, "structure_after_relaxing": {"cell_A": [[3.102, 0.0, 0.0], [-1.551, 2.686, 0.0], [0.0, 0.0, 5.245]], "symbols": ["Ga", "N", "Ga", "N"], "positions_A": [[0.0, 1.791, 1.324], [-0.0, 1.791, 3.265], [1.551, 0.895, 3.947], [1.551, 0.895, 0.643]]}}, "superlattice_before_relaxing": {"cell_A": [[6.204, 0.0, 0.0], [-3.102, 5.373, 0.0], [0.0, 0.0, 30.877]], "symbols": ["In", "N", "Al", "N", "Al", "N", "Al", "N", "Al", "N", "Al", "N", "Al", "N", "Al", "N", "Al", "N", "Al", "N", "Al", "N", "Al", "N", "Al", "N", "Al", "N", "Al", "N", "Al", "N", "In", "N", "Al", "N", "Al", "N", "Al", "N", "Al", "N", "Al", "N", "Al", "N", "Al", "N", "Ga", "N", "Ga", "N", "Ga", "N", "Ga", "N", "Ga", "N", "Ga", "N", "Ga", "N", "Ga", "N", "Ga", "N", "Ga", "N", "Ga", "N", "Ga", "N", "Ga", "N", "Ga", "N", "Ga", "N", "Ga", "N", "Ga", "N", "Ga", "N", "Ga", "N", "Ga", "N", "Ga", "N", "Ga", "N", "Ga", "N", "Ga", "N"], "positions_A": [[-0.0, 1.791, 1.289], [-0.0, 1.791, 3.398], [1.572, 0.883, 3.831], [1.671, 0.826, 0.558], [-0.0, 1.791, 6.292], [-0.0, 1.791, 8.209], [1.566, 0.887, 8.778], [1.564, 0.888, 5.72], [-1.54, 4.483, 1.237], [-1.545, 4.481, 3.16], [-0.0, 3.606, 3.831], [-0.0, 3.721, 0.558], [-1.559, 4.473, 6.305], [-1.564, 4.47, 8.189], [-0.0, 3.599, 8.778], [0.0, 3.597, 5.72], [3.102, 1.779, 1.237], [3.102, 1.784, 3.16], [4.632, 0.883, 3.831], [4.533, 0.826, 0.558], [3.102, 1.801, 6.305], [3.102, 1.806, 8.189], [4.638, 0.887, 8.778], [4.64, 0.888, 5.72], [1.54, 4.483, 1.237], [1.545, 4.481, 3.16], [3.102, 3.582, 3.762], [3.102, 3.582, 0.648], [1.559, 4.473, 6.305], [1.564, 4.47, 8.189], [3.102, 3.582, 8.821], [3.102, 3.582, 5.666], [-0.0, 1.791, 11.384], [-0.0, 1.791, 13.493], [1.572, 0.883, 13.926], [1.671, 0.826, 10.653], [-1.54, 4.483, 11.332], [-1.545, 4.481, 13.255], [-0.0, 3.606, 13.926], [-0.0, 3.721, 10.653], [3.102, 1.779, 11.332], [3.102, 1.784, 13.255], [4.632, 0.883, 13.926], [4.533, 0.826, 10.653], [1.54, 4.483, 11.332], [1.545, 4.481, 13.255], [3.102, 3.582, 13.857], [3.102, 3.582, 10.743], [0.0, 1.791, 16.467], [-0.0, 1.791, 18.407], [1.551, 0.895, 19.089], [1.551, 0.895, 15.785], [0.0, 1.791, 21.712], [-0.0, 1.791, 23.652], [1.551, 0.895, 24.334], [1.551, 0.895, 21.03], [0.0, 1.791, 26.956], [-0.0, 1.791, 28.897], [1.551, 0.895, 29.579], [1.551, 0.895, 26.275], [-1.551, 4.477, 16.467], [-1.551, 4.477, 18.407], [-0.0, 3.582, 19.089], [-0.0, 3.582, 15.785], [-1.551, 4.477, 21.712], [-1.551, 4.477, 23.652], [-0.0, 3.582, 24.334], [-0.0, 3.582, 21.03], [-1.551, 4.477, 26.956], [-1.551, 4.477, 28.897], [-0.0, 3.582, 29.579], [-0.0, 3.582, 26.275], [3.102, 1.791, 16.467], [3.102, 1.791, 18.407], [4.653, 0.895, 19.089], [4.653, 0.895, 15.785], [3.102, 1.791, 21.712], [3.102, 1.791, 23.652], [4.653, 0.895, 24.334], [4.653, 0.895, 21.03], [3.102, 1.791, 26.956], [3.102, 1.791, 28.897], [4.653, 0.895, 29.579], [4.653, 0.895, 26.275], [1.551, 4.477, 16.467], [1.551, 4.477, 18.407], [3.102, 3.582, 19.089], [3.102, 3.582, 15.785], [1.551, 4.477, 21.712], [1.551, 4.477, 23.652], [3.102, 3.582, 24.334], [3.102, 3.582, 21.03], [1.551, 4.477, 26.956], [1.551, 4.477, 28.897], [3.102, 3.582, 29.579], [3.102, 3.582, 26.275]]}, "superlattice_after_relaxing": {"cell_A": [[6.204, 0.0, 0.0], [-3.102, 5.373, 0.0], [0.0, 0.0, 30.877]], "symbols": ["In", "N", "Al", "N", "Al", "N", "Al", "N", "Al", "N", "Al", "N", "Al", "N", "Al", "N", "Al", "N", "Al", "N", "Al", "N", "Al", "N", "Al", "N", "Al", "N", "Al", "N", "Al", "N", "In", "N", "Al", "N", "Al", "N", "Al", "N", "Al", "N", "Al", "N", "Al", "N", "Al", "N", "Ga", "N", "Ga", "N", "Ga", "N", "Ga", "N", "Ga", "N", "Ga", "N", "Ga", "N", "Ga", "N", "Ga", "N", "Ga", "N", "Ga", "N", "Ga", "N", "Ga", "N", "Ga", "N", "Ga", "N", "Ga", "N", "Ga", "N", "Ga", "N", "Ga", "N", "Ga", "N", "Ga", "N", "Ga", "N", "Ga", "N", "Ga", "N"], "positions_A": [[-0.0, 1.791, 1.313], [-0.0, 1.791, 3.414], [1.571, 0.884, 3.855], [1.674, 0.824, 0.592], [0.0, 1.791, 6.313], [0.0, 1.791, 8.217], [1.567, 0.887, 8.791], [1.564, 0.888, 5.733], [-1.541, 4.483, 1.268], [-1.545, 4.481, 3.179], [-0.0, 3.605, 3.855], [-0.0, 3.724, 0.592], [-1.559, 4.473, 6.324], [-1.564, 4.47, 8.196], [0.0, 3.6, 8.791], [0.0, 3.596, 5.733], [3.102, 1.78, 1.268], [3.102, 1.784, 3.179], [4.633, 0.884, 3.855], [4.53, 0.824, 0.592], [3.102, 1.8, 6.324], [3.102, 1.806, 8.196], [4.638, 0.887, 8.791], [4.64, 0.888, 5.733], [1.541, 4.483, 1.268], [1.545, 4.481, 3.179], [3.102, 3.582, 3.787], [3.102, 3.582, 0.683], [1.559, 4.473, 6.324], [1.564, 4.47, 8.196], [3.102, 3.582, 8.835], [3.102, 3.582, 5.679], [0.0, 1.791, 11.39], [0.0, 1.791, 13.485], [1.572, 0.883, 13.922], [1.672, 0.826, 10.655], [-1.54, 4.484, 11.339], [-1.546, 4.48, 13.25], [0.0, 3.606, 13.922], [0.0, 3.721, 10.655], [3.102, 1.779, 11.339], [3.102, 1.785, 13.25], [4.632, 0.883, 13.922], [4.532, 0.826, 10.655], [1.54, 4.484, 11.339], [1.546, 4.48, 13.25], [3.102, 3.582, 13.858], [3.102, 3.582, 10.743], [0.0, 1.791, 16.441], [0.0, 1.791, 18.394], [1.548, 0.897, 19.075], [1.565, 0.887, 15.796], [-0.0, 1.791, 21.696], [-0.0, 1.791, 23.641], [1.55, 0.896, 24.316], [1.55, 0.896, 21.022], [-0.0, 1.791, 26.947], [-0.0, 1.791, 28.905], [1.568, 0.885, 29.537], [1.549, 0.897, 26.263], [-1.557, 4.474, 16.475], [-1.555, 4.475, 18.415], [0.0, 3.579, 19.075], [0.0, 3.599, 15.796], [-1.549, 4.479, 21.696], [-1.549, 4.479, 23.642], [-0.0, 3.58, 24.316], [-0.0, 3.581, 21.022], [-1.556, 4.474, 26.923], [-1.562, 4.471, 28.864], [-0.0, 3.602, 29.537], [-0.0, 3.579, 26.263], [3.102, 1.798, 16.475], [3.102, 1.795, 18.415], [4.656, 0.897, 19.075], [4.639, 0.887, 15.796], [3.102, 1.788, 21.696], [3.102, 1.788, 23.642], [4.654, 0.896, 24.316], [4.654, 0.896, 21.022], [3.102, 1.797, 26.923], [3.102, 1.803, 28.864], [4.636, 0.885, 29.537], [4.655, 0.897, 26.263], [1.557, 4.474, 16.475], [1.555, 4.475, 18.415], [3.102, 3.582, 19.093], [3.102, 3.582, 15.755], [1.549, 4.479, 21.696], [1.549, 4.479, 23.642], [3.102, 3.582, 24.304], [3.102, 3.582, 21.034], [1.556, 4.474, 26.923], [1.561, 4.471, 28.864], [3.102, 3.582, 29.575], [3.102, 3.582, 26.244]]}, "run_times": ["r²SCAN+rVV10 relaxation of a strained layer in VASP, 2 runs (4 to 32 atoms): 96 to 1,158 s each on 16 vCPUs (AMD EPYC, Intel Xeon).", "r²SCAN and HSE06 levels of a strained layer in VASP, 2 runs (4 to 32 atoms): 417 to 778 s each on 16 vCPUs (AMD EPYC).", "r²SCAN levels of a strained layer, without and with spin–orbit coupling, in VASP, 2 runs (4 to 32 atoms): 74 to 345 s each on 16 vCPUs (AMD EPYC, Intel Xeon).", "r²SCAN relaxation of the superlattice in VASP, 2 runs (96 atoms): 2,062 to 2,384 s each on 60 vCPUs (AMD EPYC)."]}